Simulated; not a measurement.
{"series": "Ions by the loss of F from InF2X, in the gas", "what_changes": "the ligand X", "about": "These values are gathered from the members' own records, and the series may have further members that aren't given here. A pair of members is compared in the methods that have both. The methods disagree on it if two put it in opposite orders, each by more than any stated margin, and it's otherwise too close to tell if one is within that margin. Signs are counted likewise. A percentage is null where the mean size is within the margin. Agreement between methods doesn't show that they're right.", "quantities": [{"quantity": "the threshold at 0 K of dissociative attachment, with the electron on what is lost, in eV", "methods_and_checks": ["A threshold is the least energy that an electron has to bring for the parts at rest, with no barrier or resonance calculated, and a negative one means that the step gives out energy. Single points in PySCF, in a triple-zeta basis with diffuse functions (quadruple zeta for CCSD(T)), on ωB97X-D3(BJ) structures, with a shared spin–orbit shift and, unless the value is vertical, zero-point energy. A member may never have been made. Each ion has the lowest form that any start reached. Other isomers weren't searched for, and may lie lower. Thresholds of attachment aren't checked against measurements."], "members": [{"member": "e⁻ + InHF2 → InHF + F⁻ (X = H)", "ωB97M-V": 1.44, "PBE0-D3(BJ)": 1.38, "r²SCAN-D4": 1.41, "B2GP-PLYP-D3(BJ)": 1.36, "CCSD(T)": 1.47}, {"member": "e⁻ + InMeF2 → InMeF + F⁻ (X = Me)", "ωB97M-V": 1.46, "PBE0-D3(BJ)": 1.39, "r²SCAN-D4": 1.41, "B2GP-PLYP-D3(BJ)": 1.36, "CCSD(T)": 1.48}, {"member": "e⁻ + InF3 → InF2 + F⁻ (X = F)", "ωB97M-V": 1.02, "PBE0-D3(BJ)": 0.96, "r²SCAN-D4": 0.99, "B2GP-PLYP-D3(BJ)": 0.95, "CCSD(T)": 1.09}, {"member": "e⁻ + InF2Cl → InFCl + F⁻ (X = Cl)", "ωB97M-V": 1.1, "PBE0-D3(BJ)": 1.03, "r²SCAN-D4": 1.07, "B2GP-PLYP-D3(BJ)": 1.01, "CCSD(T)": 1.15}, {"member": "e⁻ + InF2Br → InFBr + F⁻ (X = Br)", "ωB97M-V": 1.09, "PBE0-D3(BJ)": 1.02, "r²SCAN-D4": 1.06, "B2GP-PLYP-D3(BJ)": 1.0, "CCSD(T)": 1.14}, {"member": "e⁻ + InF2I → InFI + F⁻ (X = I)", "ωB97M-V": 1.09, "PBE0-D3(BJ)": 1.02, "r²SCAN-D4": 1.06, "B2GP-PLYP-D3(BJ)": 0.99, "CCSD(T)": 1.13}, {"member": "e⁻ + InF2(NH2) → InF(NH2) + F⁻ (X = NH2, amido)", "ωB97M-V": 1.3, "PBE0-D3(BJ)": 1.23, "r²SCAN-D4": 1.23, "B2GP-PLYP-D3(BJ)": 1.22, "CCSD(T)": 1.34}, {"member": "e⁻ + InF2(OH) → InF(OH) + F⁻ (X = OH, hydroxo)", "ωB97M-V": 1.13, "PBE0-D3(BJ)": 1.06, "r²SCAN-D4": 1.08, "B2GP-PLYP-D3(BJ)": 1.05, "CCSD(T)": 1.19}], "agreement": {"margin": 0.05, "all methods": {"on_each_member's_sign": {"agree": 8, "disagree": 0}, "on_each_pair's_order": {"agree": 19, "disagree": 0, "too_close_to_tell": 9}}, "PBE0-D3(BJ) against ωB97M-V": {"on_each_member's_sign": {"agree": 8, "disagree": 0}, "on_each_pair's_order": {"agree": 21, "disagree": 0, "too_close_to_tell": 7}, "mean_difference": -0.0675, "mean_absolute_difference_as_percent_of_the_mean_size": 5.6, "mean_absolute_difference_in_changes_between_members_as_percent_of_their_mean_size": 2.2}, "r²SCAN-D4 against ωB97M-V": {"on_each_member's_sign": {"agree": 8, "disagree": 0}, "on_each_pair's_order": {"agree": 21, "disagree": 0, "too_close_to_tell": 7}, "mean_difference": -0.04, "mean_absolute_difference_as_percent_of_the_mean_size": 3.3, "mean_absolute_difference_in_changes_between_members_as_percent_of_their_mean_size": 8.0}, "B2GP-PLYP-D3(BJ) against ωB97M-V": {"on_each_member's_sign": {"agree": 8, "disagree": 0}, "on_each_pair's_order": {"agree": 19, "disagree": 0, "too_close_to_tell": 9}, "mean_difference": -0.0862, "mean_absolute_difference_as_percent_of_the_mean_size": 7.2, "mean_absolute_difference_in_changes_between_members_as_percent_of_their_mean_size": 6.4}, "CCSD(T) against ωB97M-V": {"on_each_member's_sign": {"agree": 8, "disagree": 0}, "on_each_pair's_order": {"agree": 19, "disagree": 0, "too_close_to_tell": 9}, "mean_difference": 0.045, "mean_absolute_difference_as_percent_of_the_mean_size": 3.7, "mean_absolute_difference_in_changes_between_members_as_percent_of_their_mean_size": 9.8}}}, {"quantity": "the threshold at 0 K of dissociative ionisation, in eV", "methods_and_checks": ["A threshold is the least energy that an electron has to bring for the parts at rest, with no barrier or resonance calculated, and a negative one means that the step gives out energy. Single points in PySCF, in a triple-zeta basis with diffuse functions (quadruple zeta for CCSD(T)), on ωB97X-D3(BJ) structures, with a shared spin–orbit shift and, unless the value is vertical, zero-point energy. A member may never have been made. Each ion has the lowest form that any start reached. Other isomers weren't searched for, and may lie lower. The check that follows covers only the members that are marked as within it. On 16 measured thresholds of dissociative ionisation (of halomethanes, three hydrides and three carbonyls), ωB97M-V is off by a mean of 0.25 eV (2.1%), which passes the limit of 3% that was set beforehand, as do its trends."], "members": [{"member": "e⁻ + InHF2 → InHF⁺ + F + 2 e⁻ (X = H)", "ωB97M-V": 12.44, "PBE0-D3(BJ)": 12.32, "r²SCAN-D4": 12.49, "B2GP-PLYP-D3(BJ)": 12.42, "CCSD(T)": 12.51}, {"member": "e⁻ + InMeF2 → InMeF⁺ + F + 2 e⁻ (X = Me)", "ωB97M-V": 11.95, "PBE0-D3(BJ)": 11.79, "r²SCAN-D4": 11.96, "B2GP-PLYP-D3(BJ)": 11.9, "CCSD(T)": 12.02}, {"member": "e⁻ + InF3 → InF2⁺ + F + 2 e⁻ (X = F)", "ωB97M-V": 13.34, "PBE0-D3(BJ)": 13.22, "r²SCAN-D4": 13.37, "B2GP-PLYP-D3(BJ)": 13.35, "CCSD(T)": 13.44}, {"member": "e⁻ + InF2Cl → InFCl⁺ + F + 2 e⁻ (X = Cl)", "ωB97M-V": 12.92, "PBE0-D3(BJ)": 12.79, "r²SCAN-D4": 12.98, "B2GP-PLYP-D3(BJ)": 12.9, "CCSD(T)": 13.02}, {"member": "e⁻ + InF2Br → InFBr⁺ + F + 2 e⁻ (X = Br)", "ωB97M-V": 12.73, "PBE0-D3(BJ)": 12.59, "r²SCAN-D4": 12.78, "B2GP-PLYP-D3(BJ)": 12.69, "CCSD(T)": 12.81}, {"member": "e⁻ + InF2I → InFI⁺ + F + 2 e⁻ (X = I)", "ωB97M-V": 12.45, "PBE0-D3(BJ)": 12.3, "r²SCAN-D4": 12.49, "B2GP-PLYP-D3(BJ)": 12.37, "CCSD(T)": 12.51}, {"member": "e⁻ + InF2(NH2) → InF(NH2)⁺ + F + 2 e⁻ (X = NH2, amido)", "ωB97M-V": 12.37, "PBE0-D3(BJ)": 12.21, "r²SCAN-D4": 12.37, "B2GP-PLYP-D3(BJ)": 12.34, "CCSD(T)": 12.46}, {"member": "e⁻ + InF2(OH) → InF(OH)⁺ + F + 2 e⁻ (X = OH, hydroxo)", "ωB97M-V": 12.78, "PBE0-D3(BJ)": 12.63, "r²SCAN-D4": 12.79, "B2GP-PLYP-D3(BJ)": 12.76, "CCSD(T)": 12.86}], "agreement": {"margin": 0.05, "all methods": {"on_each_member's_sign": {"agree": 8, "disagree": 0}, "on_each_pair's_order": {"agree": 24, "disagree": 0, "too_close_to_tell": 4}}, "PBE0-D3(BJ) against ωB97M-V": {"on_each_member's_sign": {"agree": 8, "disagree": 0}, "on_each_pair's_order": {"agree": 26, "disagree": 0, "too_close_to_tell": 2}, "mean_difference": -0.141, "mean_absolute_difference_as_percent_of_the_mean_size": 1.1, "mean_absolute_difference_in_changes_between_members_as_percent_of_their_mean_size": 4.0}, "r²SCAN-D4 against ωB97M-V": {"on_each_member's_sign": {"agree": 8, "disagree": 0}, "on_each_pair's_order": {"agree": 26, "disagree": 0, "too_close_to_tell": 2}, "mean_difference": 0.0313, "mean_absolute_difference_as_percent_of_the_mean_size": 0.2, "mean_absolute_difference_in_changes_between_members_as_percent_of_their_mean_size": 5.4}, "B2GP-PLYP-D3(BJ) against ωB97M-V": {"on_each_member's_sign": {"agree": 8, "disagree": 0}, "on_each_pair's_order": {"agree": 25, "disagree": 0, "too_close_to_tell": 3}, "mean_difference": -0.0312, "mean_absolute_difference_as_percent_of_the_mean_size": 0.3, "mean_absolute_difference_in_changes_between_members_as_percent_of_their_mean_size": 6.2}, "CCSD(T) against ωB97M-V": {"on_each_member's_sign": {"agree": 8, "disagree": 0}, "on_each_pair's_order": {"agree": 24, "disagree": 0, "too_close_to_tell": 4}, "mean_difference": 0.0813, "mean_absolute_difference_as_percent_of_the_mean_size": 0.6, "mean_absolute_difference_in_changes_between_members_as_percent_of_their_mean_size": 3.6}}}, {"quantity": "the threshold at 0 K of dissociative attachment, with the electron on what remains, in eV", "methods_and_checks": ["A threshold is the least energy that an electron has to bring for the parts at rest, with no barrier or resonance calculated, and a negative one means that the step gives out energy. Single points in PySCF, in a triple-zeta basis with diffuse functions (quadruple zeta for CCSD(T)), on ωB97X-D3(BJ) structures, with a shared spin–orbit shift and, unless the value is vertical, zero-point energy. A member may never have been made. Each ion has the lowest form that any start reached. Other isomers weren't searched for, and may lie lower. Thresholds of attachment aren't checked against measurements."], "members": [{"member": "e⁻ + InHF2 → InHF⁻ + F (X = H)", "ωB97M-V": 2.79, "PBE0-D3(BJ)": 2.69, "r²SCAN-D4": 2.82, "B2GP-PLYP-D3(BJ)": 2.75, "CCSD(T)": 2.79}, {"member": "e⁻ + InMeF2 → InMeF⁻ + F (X = Me)", "ωB97M-V": 2.88, "PBE0-D3(BJ)": 2.8, "r²SCAN-D4": 2.91, "B2GP-PLYP-D3(BJ)": 2.82, "CCSD(T)": 2.86}, {"member": "e⁻ + InF3 → InF2⁻ + F (X = F)", "ωB97M-V": 1.19, "PBE0-D3(BJ)": 1.11, "r²SCAN-D4": 1.24, "B2GP-PLYP-D3(BJ)": 1.09, "CCSD(T)": 1.21}, {"member": "e⁻ + InF2Cl → InFCl⁻ + F (X = Cl)", "ωB97M-V": 1.18, "PBE0-D3(BJ)": 1.1, "r²SCAN-D4": 1.23, "B2GP-PLYP-D3(BJ)": 1.08, "CCSD(T)": 1.19}, {"member": "e⁻ + InF2Br → InFBr⁻ + F (X = Br)", "ωB97M-V": 1.18, "PBE0-D3(BJ)": 1.09, "r²SCAN-D4": 1.22, "B2GP-PLYP-D3(BJ)": 1.07, "CCSD(T)": 1.18}, {"member": "e⁻ + InF2I → InFI⁻ + F (X = I)", "ωB97M-V": 1.18, "PBE0-D3(BJ)": 1.1, "r²SCAN-D4": 1.23, "B2GP-PLYP-D3(BJ)": 1.1, "CCSD(T)": 1.2}, {"member": "e⁻ + InF2(NH2) → InF(NH2)⁻ + F (X = NH2, amido)", "ωB97M-V": 2.24, "PBE0-D3(BJ)": 2.17, "r²SCAN-D4": 2.25, "B2GP-PLYP-D3(BJ)": 2.16, "CCSD(T)": 2.24}, {"member": "e⁻ + InF2(OH) → InF(OH)⁻ + F (X = OH, hydroxo)", "ωB97M-V": 1.66, "PBE0-D3(BJ)": 1.6, "r²SCAN-D4": 1.7, "B2GP-PLYP-D3(BJ)": 1.58, "CCSD(T)": 1.68}], "agreement": {"margin": 0.05, "all methods": {"on_each_member's_sign": {"agree": 8, "disagree": 0}, "on_each_pair's_order": {"agree": 22, "disagree": 0, "too_close_to_tell": 6}}, "PBE0-D3(BJ) against ωB97M-V": {"on_each_member's_sign": {"agree": 8, "disagree": 0}, "on_each_pair's_order": {"agree": 22, "disagree": 0, "too_close_to_tell": 6}, "mean_difference": -0.08, "mean_absolute_difference_as_percent_of_the_mean_size": 4.5, "mean_absolute_difference_in_changes_between_members_as_percent_of_their_mean_size": 1.6}, "r²SCAN-D4 against ωB97M-V": {"on_each_member's_sign": {"agree": 8, "disagree": 0}, "on_each_pair's_order": {"agree": 22, "disagree": 0, "too_close_to_tell": 6}, "mean_difference": 0.0375, "mean_absolute_difference_as_percent_of_the_mean_size": 2.1, "mean_absolute_difference_in_changes_between_members_as_percent_of_their_mean_size": 1.9}, "B2GP-PLYP-D3(BJ) against ωB97M-V": {"on_each_member's_sign": {"agree": 8, "disagree": 0}, "on_each_pair's_order": {"agree": 22, "disagree": 0, "too_close_to_tell": 6}, "mean_difference": -0.0812, "mean_absolute_difference_as_percent_of_the_mean_size": 4.5, "mean_absolute_difference_in_changes_between_members_as_percent_of_their_mean_size": 3.2}, "CCSD(T) against ωB97M-V": {"on_each_member's_sign": {"agree": 8, "disagree": 0}, "on_each_pair's_order": {"agree": 22, "disagree": 0, "too_close_to_tell": 6}, "mean_difference": 0.00625, "mean_absolute_difference_as_percent_of_the_mean_size": 0.6, "mean_absolute_difference_in_changes_between_members_as_percent_of_their_mean_size": 1.9}}}]}